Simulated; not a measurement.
{"formula": "GaTi4Se8", "space_group": "F-43m", "property": "electric field gradients and quadrupole couplings", "method": {"name": "r²SCAN", "program": "dft", "known_error": "In our tests on 74 crystals, none a known magnet or with a U, 83 quadrupole couplings lay typically 10% from the measured ones, but small ones can be far off, and in four salts with nearly degenerate d orbitals Fe's Mössbauer splittings were mostly 1.6 to 3 times too large."}, "notes": ["The gradients are for atoms at rest. Vzz is the tensor's principal value of largest size. A coupling is the size of eQVzz/h, for the isotope's tabulated quadrupole moment Q (Stone, IAEA, INDC(NDS)-0833, 2021). A site's number counts its element's sites in the structure's order.", "The gradients are those of the magnetic state, whose order, uneven filling of the orbitals or slight distortion can give a site a gradient or an asymmetry that the structure's symmetry forbids. Where it makes a site's atoms differ, the largest is given. An NQR line leaves out the hyperfine field of that order, which would split it.", "The remaining notes are on the crystal's structure and ground state.", "Without a U, r²SCAN can turn an insulating sulfide or selenide with moments into a metal, as r²SCAN did GaV₄S₈ in our tests, though most such metals had no gap in HSE06 either.", "r²SCAN can give a metal moments that are too large, or that the real one lacks, and can choose the wrong order."], "caution": "Some of these results are doubtful; see the notes after them.", "structure": {"cell": {"a": 10.494}, "sites": [["Ga", "4a", 0, 0, 0], ["Ti", "16e", 0.3895, 0.3895, 0.3895], ["Se", "16e", 0.1338, 0.1338, 0.1338], ["Se", "16e", 0.6267, 0.6267, 0.6267]], "relaxed_in": "r²SCAN", "starting_structure": "a calculated one, made by putting other elements into a structure from the Materials Project or the Crystallography Open Database and relaxing it with the learned potential PET-OMat"}, "values": {"sites": {"Ga": {"Vzz_1e21_V_per_m2": -0.04}, "Ti": {"Vzz_1e21_V_per_m2": 1.79, "asymmetry": 0.04, "Vzz_axis": "along ⟨111⟩", "isotope": "49Ti", "quadrupole_coupling_size_MHz": 10.7, "highest_NQR_line_MHz": 2.29}, "Se1": {"Vzz_1e21_V_per_m2": 18.4, "asymmetry": 0.01}, "Se2": {"Vzz_1e21_V_per_m2": -0.11, "asymmetry": 0.01}}}, "ground_state": {"method": "r²SCAN", "program": "dft", "energy_above_hull_meV_per_atom": 0, "magnetic_order": "antiferromagnetic"}, "notes_on_the_results": {"notes": ["Among the atoms of Ti, Vzz lies along 4 different directions.", "At Ga, Se1 and Se2, a coarser mesh of k-points may change the gradient by up to a quarter, or by 0.04 × 10²¹ V/m² where it is small.", "At Ga the asymmetry comes out as 0.00, and 69Ga's coupling and highest NQR line as 0.165 and 0.083 MHz. Only Vzz is given as a value, and it shows only that the gradient is near zero, since in a metal so small a one may be mostly the k-mesh's noise."]}, "run_times": {"this_property": ["r²SCAN single point with electric field gradients, 2 runs (26 atoms, spin-polarised): 47 s (96 k-points) and 72 s (245 k-points) on 16 vCPUs (AMD EPYC)."]}}